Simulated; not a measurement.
{"material": "amorphous SiO₂/largely crystalline HfO₂ with an oxide layer of Rb, at 10.9×10¹⁴ cations/cm²", "family": "thinner and thicker dipole layers between amorphous silica and largely crystalline hafnia", "design": {"dopant": "Rb", "codopant": null, "share": 50, "cations": 12}, "added_cations_1e14_per_cm2": {"Rb": 10.88}, "method": "Learned potentials made this structure. NEP89 quenched the two films, and PET-MAD relaxed them, and then, with every mass set to 25 u, melted the middle of the stack at 5000 K, held it at 3200 K for 4.5 ps, cooled it to 1400 K in 9 ps and then to 100 K, and relaxed it. r²SCAN at 500 eV (PAW, Γ point, dipole correction) then relaxed it for up to 12 steps, towards 0.12 eV/Å. Atoms tagged 0 stayed where the potentials put them, and those tagged 2 moved as one body. The undoped stacks' and crystalline oxides' values were calculated beforehand in the DFT code, with the same PAW files. A threshold shift is the vacuum step of a blank, which is the same stack with a layer of HfO₂, less this stack's. The blank's layer has as many cations as this one. What HSE06 adds to the blank is taken from a blank with eight. No cell was tested for whether bonds still join the silica to the hafnia.", "check_against_measurements": "At this dose the method failed its check. With La, Al and Y, mean shifts from the blank were 0.37 V off, where predicting no shift gives 0.29, though the three came out in the measured order. From the stack with no layer, which wasn't the check's zero, they were 0.20 V off. The measured values were interpolated or scaled from other doses, and the other elements and quantities are unchecked at this one. No measured shift was compared for Rb.", "limits": "There is no silicon channel, gate metal or fixed charge, and the layer was put at the interface by hand. The potentials have no explicit long-range electrostatics. PET-MAD's energies favour large dipoles more than r²SCAN's do, so it probably exaggerates differences between layers. The slab's free faces can set its gap. The melt's height is fixed by an assumed volume for each oxide, which the added thickness mostly repeats.", "note": "This is one small glass. Its step scatters from glass to glass by 0.6 to 1.2 V, depending on the layer, so only the mean of many is a prediction. A state's shares are as the DFT code divides it among the atoms, and another division would give other shares.", "zero_of_the_shifts": "The blank only adds HfO₂ to HfO₂, which should shift nothing, yet its vacuum step lies 0.41 ± 0.05 V from that of the stack with no layer, for an unknown cause. So the zero of these shifts is unsure by about that much, and those from the blank were mostly more negative than the measured ones.", "threshold_shift_of_all_cells_V": {"mean": -2.973, "standard_error": 0.124, "cells": 98, "mean_from_the_stack_with_no_layer": -2.576}, "r2SCAN": {"vacuum_step_hafnia_less_silica_eV": -0.727, "slab_gap_eV": 0.267, "highest_filled_state_shares": {"O": 0.37, "Si": 0.02, "Hf": 0.06, "Rb": 0.55}, "lowest_empty_state_shares": {"O": 0.4, "Si": 0.0, "Hf": 0.58, "Rb": 0.01}, "threshold_shift_V": -1.133, "largest_force_left_eV_per_angstrom": 0.319, "dopants": {"Rb": {"effective_coordination_number": 4.3, "oxygen_bond_angstrom": 2.864, "share_of_its_oxygens_on_Si": 0.47, "share_of_its_oxygens_on_Hf": 0.47}}, "Si_O_Si_bridges": 47, "oxygens_on_one_Si": 3, "O_O_bonds": 1}, "structure_from_the_learned_potentials": {"cell_angstrom": [10.5, 10.5, 31.0], "elements": "O Si O O O O Si O O O Si O O Si O O Si Si Si O O Si O O O Si Si O Si O O O Si O O Si Si O O Si O Si O Si O O O O Si Si O O Si O O Si O O Si O O O O O O O Si O O O Si O O O Hf O O O O O Hf O O Hf O O Hf O O O Hf O O O Hf O O O Hf O Hf O O O O O O O O O O O Hf O O Hf Hf Hf O O Hf O O Hf Hf Hf Hf Hf Hf Hf O O O Hf Hf Hf O O O O O O Hf O Rb O O Rb O O Rb Rb O Rb Rb Rb Rb Rb Rb O Rb Rb", "tags": "010010001011001101110100101100110100100110001000000100100001011101101111112212221112112212212112212111222112122222112122222121222111111121111212111111111111111111", "positions_angstrom": [[7.891, 5.193, 6.441], [9.23, 1.808, 10.788], [6.822, 0.282, 8.171], [1.609, 0.13, 8.121], [2.142, 1.391, 10.262], [0.536, 1.276, 6.0], [8.693, 3.921, 7.105], [8.406, 7.182, 8.142], [3.732, 9.453, 12.173], [0.491, 7.145, 8.034], [8.86, 4.806, 10.186], [7.846, 1.695, 9.938], [2.058, 3.404, 5.491], [9.74, 7.282, 9.081], [9.915, 6.057, 10.138], [6.876, 8.51, 9.982], [4.563, 2.6, 8.38], [2.422, 8.7, 12.851], [3.974, 6.974, 11.319], [7.586, 5.697, 10.764], [5.439, 8.671, 7.874], [10.084, 9.43, 11.431], [3.94, 5.146, 5.352], [1.858, 6.798, 5.762], [5.843, 6.295, 9.023], [4.308, 0.776, 6.051], [6.584, 6.935, 10.327], [0.976, 8.886, 12.097], [6.03, 9.64, 9.024], [7.02, 7.79, 5.968], [6.263, 10.273, 12.521], [4.276, 1.446, 12.032], [7.302, 1.797, 8.437], [9.819, 8.616, 10.023], [4.41, 7.724, 5.606], [0.564, 7.515, 6.438], [7.835, 0.136, 13.019], [9.622, 7.086, 5.81], [4.414, 2.258, 5.302], [3.175, 2.317, 11.131], [10.244, 0.518, 11.259], [1.221, 1.483, 8.924], [6.127, 2.892, 8.477], [3.434, 6.524, 6.088], [5.586, 6.955, 11.687], [3.928, 3.719, 7.425], [5.436, 10.142, 5.694], [4.317, 1.161, 7.642], [8.194, 6.815, 6.562], [3.628, 3.622, 5.836], [8.135, 2.38, 7.153], [2.927, 7.122, 12.515], [0.884, 2.815, 6.42], [3.536, 6.479, 7.698], [10.228, 1.914, 9.383], [1.424, 10.497, 6.499], [8.848, 4.271, 8.666], [2.868, 0.084, 5.763], [5.616, 8.594, 6.257], [9.292, 3.563, 11.139], [0.703, 9.109, 6.181], [7.857, 0.106, 14.602], [2.52, 3.361, 12.086], [5.108, 10.414, 10.092], [10.112, 3.799, 6.332], [4.062, 2.892, 9.876], [4.257, 6.57, 9.072], [1.507, 2.741, 7.936], [3.883, 7.922, 9.959], [8.782, 9.324, 12.448], [4.889, 10.485, 11.692], [3.789, 5.625, 10.378], [2.771, 1.411, 17.604], [3.573, 8.528, 21.538], [10.085, 0.662, 24.168], [8.337, 10.046, 23.882], [10.193, 1.02, 21.926], [6.585, 9.724, 25.693], [8.336, 7.322, 23.689], [8.332, 2.073, 23.682], [2.631, 4.905, 20.084], [8.317, 3.529, 20.946], [10.082, 9.333, 18.281], [4.834, 8.577, 25.27], [10.054, 6.225, 22.012], [3.129, 0.721, 22.002], [1.334, 8.578, 25.274], [1.333, 4.8, 23.884], [4.616, 10.465, 19.566], [4.834, 10.047, 23.879], [8.334, 3.324, 25.268], [6.522, 0.786, 22.013], [8.335, 4.798, 23.882], [8.465, 6.415, 19.871], [8.17, 7.388, 21.558], [3.085, 2.031, 25.638], [3.089, 7.283, 25.646], [8.466, 0.7, 19.847], [6.584, 5.911, 24.173], [1.141, 6.48, 19.835], [10.169, 10.194, 20.084], [9.788, 8.695, 21.377], [4.832, 4.799, 23.883], [6.581, 7.283, 25.641], [6.583, 2.032, 25.636], [2.859, 6.085, 21.977], [0.469, 6.982, 16.644], [4.83, 7.324, 23.686], [0.374, 2.495, 16.263], [4.832, 2.073, 23.682], [10.081, 2.03, 25.641], [1.334, 10.048, 23.881], [3.084, 0.662, 24.167], [1.331, 7.326, 23.692], [6.272, 8.468, 21.181], [8.293, 1.695, 21.544], [8.336, 8.576, 25.272], [0.948, 7.855, 18.216], [3.083, 9.724, 25.694], [1.331, 2.075, 23.684], [4.833, 3.324, 25.268], [10.086, 9.723, 25.697], [10.082, 7.281, 25.65], [1.284, 7.611, 21.574], [10.084, 5.914, 24.176], [1.656, 2.125, 21.523], [1.332, 3.326, 25.27], [6.586, 0.661, 24.166], [3.083, 5.914, 24.175], [1.205, 2.795, 17.92], [6.61, 6.057, 22.08], [0.885, 3.947, 21.081], [1.509, 9.151, 20.173], [9.686, 4.814, 20.311], [4.816, 6.943, 21.539], [4.848, 10.104, 21.476], [6.583, 4.472, 25.696], [10.068, 3.854, 18.639], [1.117, 1.242, 19.656], [2.402, 4.4, 18.157], [4.455, 5.822, 19.911], [10.083, 4.471, 25.698], [2.767, 10.457, 18.894], [3.082, 4.472, 25.698], [0.396, 2.665, 13.558], [8.346, 1.538, 12.332], [3.171, 3.069, 20.613], [5.16, 4.068, 17.579], [6.145, 5.169, 15.253], [6.153, 6.226, 16.335], [6.006, 3.822, 12.556], [6.357, 7.963, 18.289], [2.37, 8.965, 14.385], [3.871, 0.498, 15.195], [5.58, 3.493, 21.491], [8.431, 1.343, 17.061], [8.904, 5.215, 16.459], [1.531, 4.619, 9.765], [3.1, 6.434, 15.576], [2.595, 8.884, 17.707], [10.403, 9.454, 15.297], [6.786, 7.637, 14.13]]}, "structure_after_r2SCAN": {"cell_angstrom": [10.5, 10.5, 31.0], "elements": "O Si O O O O Si O O O Si O O Si O O Si Si Si O O Si O O O Si Si O Si O O O Si O O Si Si O O Si O Si O Si O O O O Si Si O O Si O O Si O O Si O O O O O O O Si O O O Si O O O Hf O O O O O Hf O O Hf O O Hf O O O Hf O O O Hf O O O Hf O Hf O O O O O O O O O O O Hf O O Hf Hf Hf O O Hf O O Hf Hf Hf Hf Hf Hf Hf O O O Hf Hf Hf O O O O O O Hf O Rb O O Rb O O Rb Rb O Rb Rb Rb Rb Rb Rb O Rb Rb", "tags": "010010001011001101110100101100110100100110001000000100100001011101101111112212221112112212212112212111222112122222112122222121222111111121111212111111111111111111", "positions_angstrom": [[7.891, 5.193, 6.441], [9.251, 1.812, 10.782], [6.822, 0.282, 8.171], [1.609, 0.13, 8.121], [2.148, 1.397, 10.247], [0.536, 1.276, 6.0], [8.693, 3.921, 7.105], [8.406, 7.182, 8.142], [3.795, 9.436, 12.205], [0.491, 7.145, 8.034], [8.837, 4.809, 10.192], [7.873, 1.691, 9.916], [2.058, 3.404, 5.491], [9.74, 7.282, 9.081], [9.908, 6.057, 10.132], [6.883, 8.519, 9.964], [4.563, 2.6, 8.38], [2.426, 8.741, 12.857], [3.96, 7.047, 11.332], [7.575, 5.71, 10.745], [5.439, 8.671, 7.874], [10.123, 9.447, 11.358], [3.94, 5.146, 5.352], [1.858, 6.798, 5.762], [5.827, 6.328, 9.041], [4.308, 0.776, 6.051], [6.578, 6.952, 10.358], [1.022, 8.898, 12.011], [6.03, 9.64, 9.024], [7.02, 7.79, 5.968], [6.328, 10.315, 12.425], [4.256, 1.45, 12.006], [7.302, 1.797, 8.437], [9.853, 8.631, 9.954], [4.41, 7.724, 5.606], [0.564, 7.515, 6.438], [7.898, 0.108, 12.954], [9.622, 7.086, 5.81], [4.414, 2.258, 5.302], [3.167, 2.32, 11.127], [10.293, 0.513, 11.135], [1.221, 1.483, 8.924], [6.127, 2.892, 8.477], [3.434, 6.524, 6.088], [5.57, 7.02, 11.697], [3.928, 3.719, 7.425], [5.436, 10.142, 5.694], [4.317, 1.161, 7.642], [8.194, 6.815, 6.562], [3.628, 3.622, 5.836], [8.135, 2.38, 7.153], [2.905, 7.155, 12.527], [0.884, 2.815, 6.42], [3.536, 6.479, 7.698], [10.233, 1.943, 9.342], [1.424, 10.497, 6.499], [8.848, 4.271, 8.666], [2.868, 0.084, 5.763], [5.616, 8.594, 6.257], [9.326, 3.566, 11.101], [0.703, 9.109, 6.181], [7.943, -0.016, 14.519], [2.506, 3.37, 12.081], [5.084, 10.406, 10.074], [10.112, 3.799, 6.332], [4.026, 2.909, 9.852], [4.242, 6.592, 9.088], [1.507, 2.741, 7.936], [3.844, 7.955, 9.942], [8.82, 9.314, 12.331], [4.915, 10.512, 11.69], [3.768, 5.675, 10.402], [1.853, 1.315, 17.913], [2.965, 8.481, 21.986], [9.468, 0.601, 24.558], [7.72, 9.984, 24.272], [9.546, 0.912, 22.367], [5.968, 9.662, 26.083], [7.719, 7.261, 24.08], [7.715, 2.011, 24.072], [2.061, 4.815, 20.513], [7.786, 3.425, 21.297], [9.431, 9.164, 18.711], [4.217, 8.515, 25.661], [9.426, 6.115, 22.415], [2.527, 0.66, 22.446], [0.716, 8.517, 25.664], [0.716, 4.738, 24.274], [3.876, 10.407, 19.952], [4.217, 9.986, 24.269], [7.716, 3.262, 25.658], [5.901, 0.713, 22.409], [7.718, 4.736, 24.272], [7.894, 6.33, 20.246], [7.571, 7.287, 21.915], [2.468, 1.97, 26.028], [2.472, 7.221, 26.036], [7.865, 0.564, 20.252], [5.967, 5.85, 24.563], [0.501, 6.343, 20.231], [9.568, 10.071, 20.48], [9.21, 8.59, 21.822], [4.215, 4.737, 24.273], [5.964, 7.222, 26.031], [5.966, 1.97, 26.026], [2.253, 6.02, 22.382], [-0.105, 6.836, 16.979], [4.213, 7.262, 24.076], [0.246, 3.136, 16.21], [4.215, 2.011, 24.072], [9.464, 1.969, 26.031], [0.716, 9.986, 24.271], [2.467, 0.601, 24.557], [0.714, 7.264, 24.082], [5.657, 8.412, 21.544], [7.69, 1.594, 21.899], [7.718, 8.514, 25.662], [0.293, 7.7, 18.57], [2.466, 9.663, 26.084], [0.714, 2.014, 24.074], [4.216, 3.262, 25.658], [9.469, 9.661, 26.087], [9.464, 7.219, 26.04], [0.653, 7.508, 21.942], [9.466, 5.852, 24.566], [1.054, 2.032, 21.89], [0.715, 3.264, 25.66], [5.969, 0.599, 24.556], [2.466, 5.852, 24.565], [0.68, 3.012, 18.01], [6.005, 5.997, 22.481], [0.284, 3.854, 21.457], [0.908, 8.989, 20.537], [9.128, 4.722, 20.625], [4.226, 6.913, 21.915], [4.206, 10.059, 21.833], [5.966, 4.41, 26.086], [9.523, 3.817, 18.926], [0.539, 1.04, 20.182], [1.941, 4.435, 18.564], [3.867, 5.734, 20.356], [9.466, 4.409, 26.088], [2.058, 10.363, 19.186], [2.465, 4.41, 26.088], [0.126, 3.522, 13.604], [8.45, 1.509, 12.304], [2.594, 2.994, 21.053], [4.73, 4.319, 17.841], [5.414, 5.695, 15.521], [5.555, 6.631, 16.68], [5.222, 4.166, 13.33], [5.831, 8.368, 18.57], [2.27, 9.015, 14.386], [2.532, 1.108, 15.264], [5.038, 3.446, 21.803], [8.114, 1.039, 16.976], [8.134, 5.287, 16.698], [1.53, 4.626, 9.774], [2.748, 6.715, 16.033], [1.911, 8.748, 18.054], [10.055, 8.701, 14.98], [5.842, 8.251, 14.519]]}, "run_times": ["melt and quench of 2 cells with the learned potential PET-MAD, 64 runs (162 atoms): 3,650 to 7,437 s each on 4 vCPUs (AMD EPYC).", "r²SCAN relaxation, 106 runs (162 atoms): 187 to 972 s each on 16 vCPUs (AMD EPYC, Intel Xeon).", "HSE06 single point, 4 runs (162 atoms): 448 to 1,031 s each on 16 vCPUs (AMD EPYC, Intel Xeon).", "r²SCAN relaxation (162 atoms): 435 s on 16 vCPUs (AMD EPYC)."]}